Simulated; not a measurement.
{"formula": "RuO2", "space_group": "P4_2/mnm", "property": "orbital make-up of the electronic states", "method": {"name": "r²SCAN, with Löwdin's projections of the states", "program": "our DFT code", "known_error": "In our tests on 61 crystals, our DFT code and VASP agreed within 0.05 eV on a centre and 1 point on a share nine times in ten, but another choice of orbitals often changes a share by 10 to 60% of itself, and typically moves a centre by 0.1 eV, or by 0.3 for an early metal's d and 0.7 for a metal's p."}, "notes": ["Our DFT code projects the states on free atoms' orbitals, made orthogonal by Löwdin's method, and our own script averages over energy, so counts and shares are approximate.", "A shell's centre is the mean energy of the middle 80% of its filled states, over all its element's atoms, and its marks are the means around their 10% and 90% points. Its count includes its share of the bonds, so a formally empty shell has one too.", "What a shell has below the lowest energy that is counted, as in the 2s bands of N, O and F, is left out, so its count can be short.", "Energies are from the Fermi level, and states are counted down to −12 eV. A shell may have gaps between its marks, so its centre is a mean and needn't be a level. Weight in a distant band can pull a mark far out, and the centre too.", "Densities of states are of both spins, and are converged to about 5%, except beside narrow peaks and in dips. Those at the Fermi level are averaged over about 0.1 eV, so beside a steep edge they take in its tail.", "The rest of the states lies in shells that aren't named, such as most elements' outer s, or in no orbital, as between the atoms. Most metals' empty p shells aren't projected on, so their neighbours' counts and shares take in part of that weight.", "The remaining notes are on the crystal's structure and ground state.", "Without a U, r²SCAN can turn an insulating oxide or halide with moments into a metal.", "r²SCAN can give a metal moments that are too large, or that the real one lacks, and can choose the wrong order."], "caution": "The crystal's structure or ground state is in some doubt; see the notes after the results.", "structure": {"cell": {"a": 4.497, "c": 3.11}, "sites": [["Ru", "2a", 0, 0, 0], ["O", "4f", 0.3045, 0.3045, 0]], "relaxed_in": "r²SCAN", "starting_structure": "a measured one from the Crystallography Open Database"}, "values": {"filled_shells": {"Ru 4d": {"electrons_per_atom": 5.9, "centre_eV": -3.27, "lower_mark_eV": -7.3, "upper_mark_eV": -0.4}, "O 2p": {"electrons_per_atom": 4.8, "centre_eV": -4.85, "lower_mark_eV": -7.4, "upper_mark_eV": -1.8}}, "states_at_the_fermi_level_per_eV_per_atom": 0.38, "mean_states_per_eV_per_atom_in_ranges_from_the_fermi_level": {"−1.5 to 0 eV": 0.79, "−0.3 to 0 eV": 0.55, "0 to 0.3 eV": 0.32, "0 to 1.5 eV": 0.42}, "shares_at_the_fermi_level_percent": {"Ru 4d": 69, "O 2p": 29, "the rest": 2}, "states_at_the_fermi_level_per_eV_per_atom_of_its_element": {"Ru 4d": 0.79, "O 2p": 0.16}}, "ground_state": {"method": "r²SCAN", "program": "our DFT code", "energy_above_hull_meV_per_atom": 0, "magnetic_order": "antiferromagnetic"}, "notes_on_the_results": {"notes": ["Within 1.5 eV of the Fermi level the density of states, per eV and atom and averaged over about 0.1 eV, is highest (1.05) at −0.45 eV. It stays above half of that from −1.63 to −0.12 eV. Within 1.5 eV of the Fermi level it is lowest (0.25) at the upper end of that range.", "The remaining notes are on the crystal's structure and ground state.", "The ground state leaves out spin–orbit coupling, which is strong on Ru, and can change or remove the moments, and with them the order and any gap."]}, "run_times": {"this_property": ["Our DFT code, r²SCAN single point with density of states (6 atoms, 704 k-points, 4,725-point k-mesh for the density of states, spin-polarised): 28 s on 16 vCPUs (Intel Xeon)."]}}